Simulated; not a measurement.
{"formula": "Cs2SiP2", "space_group": "Ibam", "property": "orbital make-up of the electronic states", "method": {"name": "r²SCAN+rVV10, with Löwdin's projections of the states", "program": "our DFT code", "known_error": "In our tests on 61 crystals, our DFT code and VASP agreed within 0.05 eV on a centre and 1 point on a share nine times in ten, but another choice of orbitals often changes a share by 10 to 60% of itself, and typically moves a centre by 0.1 eV, or by 0.3 for an early metal's d and 0.7 for a metal's p."}, "notes": ["Our DFT code projects the states on free atoms' orbitals, made orthogonal by Löwdin's method, and our own script averages over energy, so counts and shares are approximate.", "A shell's centre is the mean energy of the middle 80% of its filled states, over all its element's atoms, and its marks are the means around their 10% and 90% points. Its count includes its share of the bonds, so a formally empty shell has one too.", "Energies are from the valence-band top, and states are counted down to −17 eV. A shell may have gaps between its marks, so its centre is a mean and needn't be a level. Weight in a distant band can pull a mark far out, and the centre too.", "The shares of the highest filled and the lowest empty state are means over any states that are degenerate with them. Those within 0.3 eV can differ, since a flatter band nearby can outweigh that state.", "The empty d shell of Cs isn't projected on, so the other atoms' shares take in part of that weight.", "These states are calculated without spin–orbit coupling, which would split Cs 5p.", "The remaining notes are on the crystal's structure and ground state.", "The gap in r²SCAN+rVV10 is typically 20 to 30% too narrow, by our tests."], "caution": "Some of these results are doubtful; see the notes after them.", "values": {"filled_shells": {"Cs 5p": {"electrons_per_atom": 5.9, "centre_eV": -9.6, "lower_mark_eV": -10.3, "upper_mark_eV": -9.1}, "Si 3p": {"electrons_per_atom": 2.5, "centre_eV": null, "lower_mark_eV": null, "upper_mark_eV": -2.0}, "P 3p": {"electrons_per_atom": 4.2, "centre_eV": -2.23, "lower_mark_eV": -5.9, "upper_mark_eV": -0.7}}, "shares_within_0.3_eV_of_the_valence_band_top_percent": {"P 3p": 95, "the rest": 5}, "shares_within_0.3_eV_of_the_conduction_band_bottom_percent": {"P 3p": 22, "Si 3p": 7, "the rest": 71}, "shares_of_the_highest_filled_state_percent": {"P 3p": 97, "the rest": 3}, "shares_of_the_lowest_empty_state_percent": {"P 3p": 18, "Si 3p": 4, "the rest": 78}}, "structure": {"cell": {"a": 7.413, "b": 14.144, "c": 6.171}, "sites": [["Cs", "8j", 0.1624, 0.351, 0], ["Si", "4a", 0, 0, 0.25], ["P", "8j", 0.153, 0.0874, 0]], "relaxed_in": "r²SCAN+rVV10", "starting_structure": "a measured one from the Crystallography Open Database"}, "ground_state": {"method": "r²SCAN+rVV10", "program": "our DFT code", "energy_above_hull_meV_per_atom": 0, "magnetic_order": "none"}, "notes_on_the_results": {"notes": ["Part of Si 3p lies far down, among the s bands, which pull its lower mark down to −11.1 eV, and can pull its centre too, which comes out at −5.45 eV, so neither is given as a value.", "The highest energy at which Cs 5p holds most of the states is −8.83 eV, and the next band begins 0.90 eV above that.", "The rest of the states lies in shells that aren't named, such as most elements' outer s, or in no orbital, as between the atoms. At the conduction-band bottom it is so large that the named shells are a poor description. Most metals' empty p shells aren't projected on, so their neighbours' counts and shares take in part of that weight."]}, "run_times": {"this_property": ["Our DFT code, r²SCAN+rVV10 single point with density of states (10 atoms, 5×5×5 k-mesh, 10×10×10 k-mesh for the density of states): 24 s on 16 vCPUs (AMD EPYC)."]}}